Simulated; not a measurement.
{"formula": "MnFe2PtN", "space_group": "P4/mmm", "property": "Bader charges", "method": {"name": "r²SCAN, with Bader's analysis of the density", "program": "our DFT code", "known_error": "In our tests on over 100 crystals, our DFT code's and VASP's mean charges of an element differed by 0.01 e in the median, and by about 0.3 e at most, in perchlorates, where our DFT code's match a calculation with all the electrons."}, "notes": ["A Bader charge is not an oxidation state: in a salt it's usually smaller, and in an alloy it also counts how the atoms share the space.", "Our own script averages the atoms' charges, and gives any maximum of the density on a bond between two like atoms of a non-metal or metalloid to those atoms.", "Electrons between the atoms, as in an electride, count as an atom's unless the density has a maximum there.", "The values leave out spin–orbit coupling.", "The remaining notes are on the crystal's structure and ground state.", "r²SCAN can give a metal moments that are too large, or that the real one lacks, and can choose the wrong order."], "structure": {"cell": {"a": 3.845, "c": 3.991}, "sites": [["Mn", "1a", 0, 0, 0], ["Fe", "2e", 0, 0.5, 0.5], ["Pt", "1c", 0.5, 0.5, 0], ["N", "1b", 0, 0, 0.5]], "relaxed_in": "r²SCAN", "starting_structure": "a calculated one from the Alexandria database"}, "values": {"mean_charges_e": {"Mn": 1.07, "Fe": 0.89, "Pt": -1.28, "N": -1.56}, "mean_basin_volumes_Å3": {"Mn": 9.4, "Fe": 9.8, "Pt": 21.2, "N": 8.8}}, "ground_state": {"method": "r²SCAN", "program": "our DFT code", "energy_above_hull_meV_per_atom": 42, "magnetic_order": "ferromagnetic"}, "run_times": {"this_property": ["Our DFT code, r²SCAN single point with Bader charges (5 atoms, 1,600 k-points, spin-polarised): 60 s on 4 vCPUs (AMD EPYC)."]}}